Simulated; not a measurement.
{"formula": "Y6PdBi2", "space_group": "P-62m", "property": "plasma frequency and Fermi velocity", "method": {"name": "r²SCAN+rVV10", "program": "The DFT code and BoltzTraP2 26.3.1", "known_error": "In our tests on 28 metals, its plasma frequencies missed the measured ones by 13% in the median and were mostly too high, most of all in the magnets Fe and FeSn, at 1.7 and 2.6 times the measured."}, "notes": ["BoltzTraP2 interpolated the bands from 90 irreducible k-points. The sums over the Fermi surface are at 300 K, without spin–orbit coupling. The plasma frequency is Drude's, unscreened. All electrons are taken to have one mean free path λ, which isn't calculated. Correlations that make electrons heavier are left out.", "These are the figures of the magnetic order that is given, and can change much with that order.", "The remaining notes are on the crystal's structure and ground state.", "r²SCAN+rVV10 can give a metal moments that are too large, or that the real one lacks, and can choose the wrong order."], "structure": {"cell": {"a": 8.427, "c": 4.138}, "sites": [["Y", "3f", 0.4033, 0, 0], ["Y", "3g", 0.759, 0, 0.5], ["Pd", "1a", 0, 0, 0], ["Bi", "2d", "1/3", "2/3", 0.5]], "relaxed_in": "r²SCAN+rVV10", "starting_structure": "a calculated one from the Alexandria database"}, "values": {"plasma_frequency_eV": 2.23, "rms_fermi_velocity_1e5_m_per_s": 2.98, "resistivity_times_mean_free_path_1e-16_ohm_m2": 32.6, "lowest_plasma_frequency_eV": 1.38, "highest_plasma_frequency_eV": 3.33, "resistivity_times_mean_free_path_along_best_axis_1e-16_ohm_m2": 15.6, "resistivity_times_mean_free_path_along_worst_axis_1e-16_ohm_m2": 71.4, "spin_polarisation_of_current_percent": 61}, "ground_state": {"method": "r²SCAN+rVV10", "program": "dft", "energy_above_hull_meV_per_atom": 0, "magnetic_order": "ferromagnetic"}, "notes_on_the_results": {"notes": ["The plasma frequency is 1.38 eV in the ab plane and 3.33 along c, with a root mean square of 2.23.", "The resistivity times λ is 71.4 × 10⁻¹⁶ Ω m² in the ab plane and 15.6 along c, with a harmonic mean of 32.6.", "The mean plasma frequency is 2.00 eV for the majority spin and 0.98 eV for the minority spin, which add in squares. In these sums the two spins have 0.36 and 0.24 states per eV and atom, with root-mean-square velocities of 3.46 and 2.07 × 10⁵ m/s. With one relaxation time, the current's spin polarisation is 61%, in favour of the majority spin."]}, "run_times": {"this_property": ["r²SCAN+rVV10 single point with band energies, 3 runs (9 atoms, 432 k-points, spin-polarised): from 25 s (bands at 42 k-points) to 52 s (bands at 320 k-points) on 16 vCPUs (AMD EPYC), summing to 1.8 min.", "BoltzTraP2, band interpolation and Boltzmann transport, 2 runs (9 atoms, 14 bands): 3 s (90 irreducible k-points) and 4 s (42 irreducible k-points) on 4 vCPUs (AMD EPYC).", "Together these used 29 vCPU-minutes."]}}